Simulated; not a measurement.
{"formula": "C12H8Cu2N4S3", "space_group": "P2/c", "property": "one free layer's structure and bands, and the energy to peel it off the crystal", "method": {"name": "r²SCAN+rVV10, with HSE06 for the gap that is marked so", "program": "dft", "known_error": "In our tests its exfoliation energies lay within the wide scatter of measurements for three crystals and 35% under the one measurement for a fourth, the gaps of 11 monolayers were on average a fifth narrower than tunnelling spectra give on a substrate (which itself narrows them), and the ionisation energies of three dichalcogenides were within 0.15 eV of the usual values on a substrate, so that with the narrow gaps their affinities came out 0.4 to 0.6 eV too large, while wide-gap BN's ionisation energy was 1.5 eV too small. Those tests were all without HSE06."}, "notes": ["X lies along the layer's a, and Y along its b.", "The layer's values leave out spin–orbit coupling.", "The shortest contact between the crystal's layers is H–S.", "The layer was relaxed with about 14 Å of vacuum between its images, keeping its symmetry, and wasn't tested for distortions or unstable vibrations. Its cell is converged to about 0.3% by its stress, with any steps made between relaxations in fixed cells.", "The space group and the ground state are the bulk crystal's, as are the sizes of the errors in the later notes, though their warnings about the method hold for the layer too.", "The remaining notes are on the crystal's structure and ground state.", "r²SCAN+rVV10 puts Cu's and Ag's filled d levels too high, so such a compound's gap is typically 0.6 to 1.1 eV too narrow, and can close."], "caution": "Some of these results are doubtful; see the notes after them.", "structure": {"free_layer": {"layer_group_in_its_standard_setting": "p2/b11", "cell": {"a": 5.603, "b": 25.435, "gamma": 90.0}, "columns": ["element", "x", "y", "height_Å"], "atoms": [["Cu", 0.0956, 0.4576, -0.519], ["Cu", 0.9044, 0.9577, -0.519], ["Cu", 0.0956, 0.0424, 0.519], ["Cu", 0.9044, 0.5423, 0.519], ["C", 0.4125, 0.985, -1.531], ["C", 0.5875, 0.485, -1.531], ["C", 0.0375, 0.848, -0.899], ["C", 0.9625, 0.348, -0.899], ["C", 0.1783, 0.8036, -0.858], ["C", 0.8217, 0.3036, -0.858], ["C", 0.4388, 0.6504, -0.638], ["C", 0.5612, 0.1504, -0.638], ["C", 0.2873, 0.6075, -0.531], ["C", 0.7127, 0.1075, -0.531], ["C", 0.3835, 0.804, -0.063], ["C", 0.6165, 0.304, -0.063], ["C", 0.3835, 0.696, 0.063], ["C", 0.6165, 0.196, 0.063], ["C", 0.2873, 0.8925, 0.531], ["C", 0.7127, 0.3925, 0.531], ["C", 0.4388, 0.8496, 0.638], ["C", 0.5612, 0.3496, 0.638], ["C", 0.1783, 0.6964, 0.858], ["C", 0.8217, 0.1964, 0.858], ["C", 0.0375, 0.652, 0.899], ["C", 0.9625, 0.152, 0.899], ["C", 0.4125, 0.515, 1.531], ["C", 0.5875, 0.015, 1.531], ["N", 0.4018, 0.4656, -1.309], ["N", 0.5982, 0.9656, -1.309], ["N", 0.0882, 0.8922, -0.215], ["N", 0.9118, 0.3922, -0.215], ["N", 0.0882, 0.6078, 0.215], ["N", 0.9118, 0.1078, 0.215], ["N", 0.4018, 0.0344, 1.309], ["N", 0.5982, 0.5344, 1.309], ["H", 0.1226, 0.3492, -1.508], ["H", 0.8774, 0.8492, -1.508], ["H", 0.1284, 0.7692, -1.432], ["H", 0.8716, 0.2692, -1.432], ["H", 0.4041, 0.1477, -1.265], ["H", 0.5959, 0.6477, -1.265], ["H", 0.3254, 0.5714, -1.066], ["H", 0.6746, 0.0714, -1.066], ["H", 0.3254, 0.9286, 1.066], ["H", 0.6746, 0.4286, 1.066], ["H", 0.4041, 0.3523, 1.265], ["H", 0.5959, 0.8523, 1.265], ["H", 0.1284, 0.7308, 1.432], ["H", 0.8716, 0.2308, 1.432], ["H", 0.1226, 0.1508, 1.508], ["H", 0.8774, 0.6508, 1.508], ["S", 0.1507, 0.0121, -1.79], ["S", 0.8493, 0.5121, -1.79], ["S", 0.4189, 0.25, 0.0], ["S", 0.5811, 0.75, 0.0], ["S", 0.1507, 0.4879, 1.79], ["S", 0.8493, 0.9879, 1.79]], "relaxed_in": "r²SCAN+rVV10"}, "bulk_crystal": {"cell": {"a": 8.961, "b": 5.658, "c": 14.464, "beta": 105.74}, "sites": [["Cu", "4g", 0.3716, 0.106, 0.0117], ["C", "4g", 0.0432, 0.1271, 0.653], ["C", "4g", 0.1043, 0.3404, 0.6955], ["C", "4g", 0.1296, 0.0052, 0.1061], ["C", "4g", 0.25, 0.4105, 0.6882], ["C", "4g", 0.3272, 0.2672, 0.6389], ["C", "4g", 0.3382, 0.4064, 0.4236], ["N", "4g", 0.2693, 0.0622, 0.5976], ["N", "4g", 0.3209, 0.4066, 0.954], ["H", "4g", 0.0702, 0.0649, 0.845], ["H", "4g", 0.0852, 0.1712, 0.072], ["H", "4g", 0.3029, 0.426, 0.2201], ["H", "4g", 0.4402, 0.3176, 0.6314], ["S", "2e", 0, 0.4669, 0.25], ["S", "4g", 0.3678, 0.1445, 0.3826]], "relaxed_in": "r²SCAN+rVV10", "starting_structure": "a measured one from the Crystallography Open Database"}}, "values": {"exfoliation_energy_meV_per_Å2": 14.3, "exfoliation_energy_meV_per_atom": 36, "layer_band_gap_eV": 1.19, "layer_gap_is_direct": null, "layer_least_direct_gap_eV": 1.2, "layer_least_direct_gap_at": "X", "layer_band_gap_hse06_eV": 2.19, "layer_ionisation_energy_eV": 4.26, "layer_electron_affinity_eV": 3.07, "layer_magnetic_order": "none", "layer_thickness_between_outermost_nuclei_Å": 3.58, "layer_strain_when_freed_percent": {"least": -1.8, "greatest": -1.0}, "layer_spacing_in_the_crystal_Å": 4.82, "shortest_contact_between_layers_Å": 2.77}, "ground_state": {"method": "r²SCAN+rVV10", "program": "dft", "energy_above_hull_meV_per_atom": 256, "magnetic_order": "none"}, "notes_on_the_results": {"notes": ["The layer's gap comes out indirect, with its valence top at X and its conduction bottom at a point 0.7 of the way from Γ to X, but by under 0.1 eV, too little for the method to settle.", "In HSE06, by the DFT code, at the same positions and without spin–orbit coupling, the layer's gap is 2.19 eV, direct or nearly so. The crystal's gap in HSE06 is 2.47 eV."]}, "run_times": {"this_property": ["r²SCAN+rVV10 single point, 11 runs (58 atoms): from 13 s to 27 s (both of those: 24 k-points) on 16 vCPUs, summing to 3.1 min.", "r²SCAN+rVV10 relaxation in a fixed cell, 6 runs (58 atoms): from 31 s (4 k-points, cell with vacuum, 7 steps) to 40 s (24 k-points, 11 steps) on 16 vCPUs (AMD EPYC), summing to 3.5 min.", "r²SCAN+rVV10 single point with band energies, 2 runs (58 atoms, 4 k-points, cell with vacuum): 42 s (bands at 22 k-points) and 65 s (bands at 39 k-points) on 16 vCPUs (AMD EPYC).", "HSE06 single point with band energies, 2 runs (58 atoms): 41 s (18 k-points, bands at 1 k-point) and 60 s (3 k-points, bands at 3 k-points, cell with vacuum) on 32 vCPUs (AMD EPYC).", "Together these used 3.1 vCPU-hours."]}}